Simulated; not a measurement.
{"formula": "Y2Cu2Al", "space_group": "Immm", "property": "plasma frequency and Fermi velocity", "method": {"name": "r²SCAN", "program": "The DFT code and BoltzTraP2 26.3.1", "known_error": "In our tests on 28 metals, its plasma frequencies missed the measured ones by 13% in the median and were mostly too high, most of all in the magnets Fe and FeSn, at 1.7 and 2.6 times the measured."}, "notes": ["BoltzTraP2 interpolated the bands from 908 irreducible k-points. The sums over the Fermi surface are at 300 K, without spin–orbit coupling. The plasma frequency is Drude's, unscreened. All electrons are taken to have one mean free path λ, which isn't calculated. Correlations that make electrons heavier are left out.", "These are the figures of the magnetic order that is given, and can change much with that order."], "caution": "The crystal's structure or ground state is in some doubt; see the notes after the results.", "structure": {"cell": {"a": 4.195, "b": 5.526, "c": 8.614}, "sites": [["Y", "4i", 0, 0, 0.2995], ["Cu", "4g", 0, 0.2681, 0], ["Al", "2b", 0, 0.5, 0.5]], "relaxed_in": "r²SCAN", "starting_structure": "a calculated one from the Alexandria database"}, "values": {"plasma_frequency_eV": 4.18, "rms_fermi_velocity_1e5_m_per_s": 4.47, "resistivity_times_mean_free_path_1e-16_ohm_m2": 13.6, "lowest_plasma_frequency_eV": 3.43, "highest_plasma_frequency_eV": 4.79, "resistivity_times_mean_free_path_along_best_axis_1e-16_ohm_m2": 10.7, "resistivity_times_mean_free_path_along_worst_axis_1e-16_ohm_m2": 18.6, "spin_polarisation_of_current_percent": -7}, "ground_state": {"method": "r²SCAN", "program": "dft", "energy_above_hull_meV_per_atom": 11, "magnetic_order": "ferromagnetic", "kind_of_order_is_decided_in_this_method": false}, "notes_on_the_results": {"notes": ["The plasma frequency is 4.79 eV along a, 4.22 along b and 3.43 along c, with a root mean square of 4.18.", "The resistivity times λ is 10.7 × 10⁻¹⁶ Ω m² along a, 13.6 along b and 18.6 along c, with a harmonic mean of 13.6.", "The mean plasma frequency is 2.85 eV for the majority spin and 3.06 eV for the minority spin, which add in squares. In these sums the two spins have 0.36 and 0.31 states per eV and atom, with root-mean-square velocities of 4.18 and 4.78 × 10⁵ m/s. With one relaxation time, the current's spin polarisation is 7%, in favour of the minority spin.", "The remaining notes are on the crystal's structure and ground state.", "The magnetic order is undecided, since the lowest states are too close to rank with confidence. DFT often gives a metal weak moments that the real one lacks, so this one's may not be real."]}, "run_times": {"this_property": ["r²SCAN single point with band energies, 5 runs (5 atoms, 864 k-points, spin-polarised): from 12 s (bands at 130 k-points) to 32 s (bands at 908 k-points) on 16 vCPUs (AMD EPYC), summing to 1.7 min.", "BoltzTraP2, band interpolation and Boltzmann transport, 3 runs (5 atoms, 10 bands): from 9 s (130 irreducible k-points) to 16 s (908 irreducible k-points) on 4 vCPUs (AMD EPYC), summing to 36 s.", "Together these used 29 vCPU-minutes."]}}